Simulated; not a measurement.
{"formula": "V3O5F", "space_group": "Pmn2_1", "property": "orbital make-up of the electronic states", "method": {"name": "r²SCAN+U (U = 1 eV on V), with Löwdin's projections of the states", "program": "our DFT code", "known_error": "In our tests on eleven compounds of Cr to Ni, VASP's U, which acts on other orbitals than our DFT code's, gave the d states 1 to 9 points more of the valence edge, in one made the lowest empty state another band's, and moved the d states' centre up by up to 0.4 eV and the anion's p down by up to 0.6 in the five where those were compared, while another choice of orbitals often changes a share by 10 to 60% of itself."}, "notes": ["Our DFT code projects the states on free atoms' orbitals, made orthogonal by Löwdin's method, and our own script averages over energy, so counts and shares are approximate.", "A shell's centre is the mean energy of the middle 80% of its filled states, over all its element's atoms, and its marks are the means around their 10% and 90% points. Its count includes its share of the bonds, so a formally empty shell has one too.", "What a shell has below the lowest energy that is counted, as in the 2s bands of N, O and F, is left out, so its count can be short.", "Energies are from the valence-band top, and states are counted down to −12 eV. A shell may have gaps between its marks, so its centre is a mean and needn't be a level. Weight in a distant band can pull a mark far out, and the centre too.", "The U lowers the filled states of the shell that it acts on and raises the empty ones, so these figures depend on its size.", "The shares of the highest filled and the lowest empty state are means over any states that are degenerate with them. Those within 0.3 eV can differ, since a flatter band nearby can outweigh that state.", "The rest of the states lies in shells that aren't named, such as most elements' outer s, or in no orbital, as between the atoms. Most metals' empty p shells aren't projected on, so their neighbours' counts and shares take in part of that weight.", "The remaining notes are on the crystal's structure and ground state.", "In our tests on oxides, the gap in r²SCAN with a U missed measured ones by 0.5 eV on average, and was about as often too wide as too narrow.", "r²SCAN+U can choose the wrong magnetic order, or give one to a crystal that really has none."], "caution": "The crystal's structure or ground state is in some doubt; see the notes after the results.", "values": {"filled_shells": {"V 3d": {"electrons_per_atom": 3.0, "centre_eV": -3.34, "lower_mark_eV": -6.5, "upper_mark_eV": -0.3}, "O 2p": {"electrons_per_atom": 4.9, "centre_eV": -4.31, "lower_mark_eV": -6.4, "upper_mark_eV": -2.4}, "F 2p": {"electrons_per_atom": 5.6, "centre_eV": -5.87, "lower_mark_eV": -7.1, "upper_mark_eV": -3.8}}, "shares_within_0.3_eV_of_the_valence_band_top_percent": {"V 3d": 84, "O 2p": 15, "F 2p": 1, "the rest": 1}, "shares_within_0.3_eV_of_the_conduction_band_bottom_percent": {"V 3d": 88, "O 2p": 9, "F 2p": 1, "the rest": 1}, "shares_of_the_highest_filled_state_percent": {"V 3d": 77, "O 2p": 20, "F 2p": 1, "the rest": 1}, "shares_of_the_lowest_empty_state_percent": {"V 3d": 99, "O 2p": 1}, "other_spins_edge_below_the_valence_band_top_eV": 1.65, "other_spins_edge_above_the_conduction_band_bottom_eV": 1.26, "top_and_bottom_have_opposite_spins": false}, "structure": {"cell": {"a": 2.986, "b": 4.541, "c": 13.613}, "sites": [["V", "2a", 0, 0.2031, 0], ["V", "2a", 0, 0.2118, 0.3139], ["V", "2a", 0, 0.2915, 0.6569], ["O", "2a", 0, 0.5162, 0.2242], ["O", "2a", 0, 0.5741, 0.5506], ["O", "2a", 0, 0.9275, 0.0883], ["O", "2a", 0, 0.9543, 0.4208], ["O", "2a", 0, 0.9727, 0.7559], ["F", "2a", 0, 0.5593, 0.8863]], "relaxed_in": "r²SCAN+U (U = 1 eV on V)", "starting_structure": "a calculated one from the Materials Project"}, "ground_state": {"method": "r²SCAN+U", "program": "our DFT code", "energy_above_hull_meV_per_atom": 0, "magnetic_order": "ferromagnetic"}, "notes_on_the_results": {"notes": ["The remaining notes are on the crystal's structure and ground state.", "The electrons with a U may settle in several states, and this is the lowest that a search found in this cell."]}, "run_times": {"this_property": ["Our DFT code, r²SCAN+U single point with density of states (18 atoms, 210 k-points, 912-point k-mesh for the density of states, spin-polarised): 1.7 min on 16 vCPUs (AMD EPYC)."]}}